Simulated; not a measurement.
{"material": "amorphous SiO₂/largely crystalline HfO₂ with an oxide layer of 50% Po and 50% Th", "family": "dipole layers between amorphous silica and largely crystalline hafnia", "design": {"dopant": "Th", "codopant": "Po", "share": 50}, "added_cations_1e14_per_cm2": {"Po": 3.63, "Th": 3.63}, "method": "Learned potentials made this structure. NEP89 quenched the two films, and PET-MAD relaxed them, and then, with every mass set to 25 u, melted the middle of the stack at 5000 K, held it at 3200 K for 4.5 ps, cooled it to 1400 K in 9 ps and then to 100 K, and relaxed it. r²SCAN at 500 eV (PAW, Γ point, dipole correction) then relaxed it for up to 12 steps, towards 0.12 eV/Å. Atoms tagged 0 stayed where the potentials put them, and those tagged 2 moved as one body. The undoped stacks' and crystalline oxides' values were calculated beforehand in the DFT code, with the same PAW files. A threshold shift is the vacuum step of a blank, which is the same stack with a layer of HfO₂, less this stack's.", "check_against_measurements": "This method missed its check: for six elements, differences between mean shifts were 0.32 V off, where 0.25 was allowed and predicting no change gives 0.44. That supports a large change's direction, and not its size. The other quantities are unchecked. No measured shift was compared for Po. No measured shift was compared for Th.", "limits": "There is no silicon channel, gate metal or fixed charge, and the layer was put at the interface by hand. The potentials have no explicit long-range electrostatics. PET-MAD's energies favour large dipoles more than r²SCAN's do, so it probably exaggerates differences between layers. The slab's free faces can set its gap. The melt's height is fixed by an assumed volume for each oxide, which the added thickness mostly repeats.", "note": "This is one small glass. Its step scatters from glass to glass by 0.6 to 1.2 V, depending on the layer, so only the mean of many is a prediction. A state's shares are as the DFT code divides it among the atoms, and another division would give other shares.", "zero_of_the_shifts": "The blank only adds HfO₂ to HfO₂, which should shift nothing, yet its vacuum step lies 0.26 ± 0.05 V from that of the stack with no layer, for an unknown cause. So the zero of these shifts is unsure by about that much, and those from the blank were mostly more negative than the measured ones.", "threshold_shift_of_all_cells_V": {"mean": -0.834, "standard_error": 0.07, "cells": 127, "mean_from_the_stack_with_no_layer": -0.569}, "r2SCAN": {"vacuum_step_hafnia_less_silica_eV": -0.734, "slab_gap_eV": 2.994, "highest_filled_state_shares": {"O": 0.95, "Si": 0.0, "Hf": 0.05, "Th": 0.0, "Po": 0.0}, "lowest_empty_state_shares": {"O": 0.49, "Si": 0.02, "Hf": 0.0, "Th": 0.06, "Po": 0.43}, "threshold_shift_V": -0.632, "largest_force_left_eV_per_angstrom": 0.095, "dopants": {"Po": {"effective_coordination_number": 3.92, "oxygen_bond_angstrom": 2.095, "share_of_its_oxygens_on_Si": 0.53, "share_of_its_oxygens_on_Hf": 0.07}, "Th": {"effective_coordination_number": 5.51, "oxygen_bond_angstrom": 2.323, "share_of_its_oxygens_on_Si": 0.26, "share_of_its_oxygens_on_Hf": 0.53}}, "Si_O_Si_bridges": 41, "oxygens_on_one_Si": 15, "O_O_bonds": 0}, "structure_from_the_learned_potentials": {"cell_angstrom": [10.5, 10.5, 30.0], "elements": "O O O O O Si Si O Si Si Si Si O O O O O O Si O O O Si O Si Si O Si Si O O O O O O Si O O O O Si O O O O Si Si Si O O O Si Si Si O O O O O O O Si O O O Si O O Si Si O O Hf O O O Hf Hf O O O O Hf O O Hf O O Hf O Hf O O O Hf O O O O O Hf Hf O O O O O O O Hf O O O O O O O Hf Hf Hf Hf O O O O O Hf O O Hf Hf O O Hf Hf O O Hf Hf O Hf Hf O O Th Th Po O O O O O O O O Po O O O O O Th O O Po Po O Th", "tags": "000111011101001011000011101100111010001100010100101011000010011110001111122112112121112111222211122221122222211211121122211122222212112112111221111111111111111111111111", "positions_angstrom": [[0.65, 7.372, 8.742], [7.923, 1.244, 8.97], [8.606, 9.774, 5.957], [5.169, 10.236, 12.624], [7.718, 0.062, 11.98], [8.141, 6.638, 10.016], [7.054, 9.508, 6.4], [7.064, 6.839, 11.19], [8.508, 2.694, 9.268], [5.654, 6.311, 11.738], [3.577, 5.791, 7.332], [5.106, 8.873, 13.562], [9.646, 9.429, 8.265], [1.666, 3.479, 5.405], [9.081, 7.935, 10.232], [0.365, 2.667, 7.504], [0.457, 4.036, 11.907], [2.947, 4.346, 11.102], [6.63, 6.561, 7.135], [2.725, 1.775, 7.027], [2.504, 6.864, 6.733], [7.392, 6.573, 8.58], [1.92, 3.313, 11.792], [8.677, 5.646, 15.67], [7.012, 3.577, 11.918], [6.426, 0.661, 8.708], [5.754, 0.589, 10.196], [9.637, 4.947, 11.936], [10.016, 9.482, 6.697], [9.395, 3.806, 5.633], [9.97, 2.234, 9.851], [9.123, 5.391, 10.438], [6.51, 8.859, 14.426], [0.58, 0.2, 6.514], [6.213, 2.197, 12.409], [1.262, 1.297, 7.517], [8.175, 3.65, 7.946], [7.003, 2.709, 5.706], [7.461, 3.32, 10.392], [4.597, 6.268, 10.534], [0.353, 3.848, 6.357], [1.536, 0.612, 8.945], [5.041, 6.431, 7.424], [1.877, 1.975, 10.933], [3.737, 4.37, 6.587], [8.594, 6.865, 16.741], [5.783, 1.675, 6.016], [3.136, 2.977, 6.022], [8.408, 4.097, 12.645], [4.432, 2.27, 5.289], [3.756, 8.923, 14.413], [7.929, 3.869, 6.359], [3.069, 5.757, 10.338], [0.631, 1.072, 10.357], [6.676, 9.743, 7.973], [6.801, 7.912, 6.23], [5.627, 1.62, 7.65], [6.175, 0.134, 5.574], [2.048, 6.825, 11.019], [0.434, 5.36, 6.974], [0.163, 8.031, 6.28], [10.32, 8.579, 9.418], [1.143, 8.802, 13.203], [5.914, 4.761, 12.251], [5.127, 7.402, 12.817], [0.928, 6.899, 7.186], [2.892, 5.455, 8.764], [7.207, 5.324, 6.249], [6.251, 0.619, 11.758], [4.984, 0.056, 17.348], [0.396, 9.682, 10.473], [9.645, 10.368, 14.369], [4.559, 4.88, 17.327], [1.56, 0.018, 22.699], [10.304, 8.123, 24.709], [5.104, 3.432, 18.864], [6.711, 7.564, 19.388], [3.307, 1.434, 23.182], [10.498, 6.328, 21.006], [10.29, 1.128, 20.883], [6.808, 0.064, 24.653], [5.122, 1.188, 16.185], [10.305, 6.683, 23.185], [3.391, 6.599, 17.257], [2.478, 3.069, 13.271], [7.95, 3.882, 16.242], [5.055, 7.797, 22.895], [1.803, 1.019, 18.915], [1.59, 10.278, 20.545], [10.398, 9.127, 20.834], [5.056, 9.271, 24.284], [8.567, 5.269, 22.699], [3.306, 0.065, 24.655], [8.553, 7.795, 22.897], [3.161, 2.529, 19.404], [3.362, 1.179, 21.022], [1.566, 6.164, 18.972], [6.802, 8.123, 24.711], [5.056, 2.549, 22.892], [6.808, 5.314, 24.654], [5.056, 4.02, 24.282], [1.671, 5.092, 20.682], [8.326, 0.848, 19.031], [10.309, 5.314, 24.659], [3.306, 5.316, 24.657], [3.307, 8.125, 24.709], [8.567, 0.017, 22.699], [1.558, 5.268, 22.7], [10.308, 0.063, 24.657], [10.443, 7.58, 19.463], [8.121, 3.292, 18.125], [8.556, 2.546, 22.897], [3.246, 9.13, 20.757], [8.59, 8.414, 19.26], [3.372, 4.466, 15.533], [1.556, 7.796, 22.898], [7.275, 6.623, 17.629], [3.293, 7.57, 19.193], [3.305, 6.685, 23.184], [6.804, 6.684, 23.185], [1.556, 9.27, 24.284], [2.884, 3.844, 17.844], [3.428, 3.923, 20.821], [0.028, 0.712, 16.618], [5.061, 0.022, 22.698], [10.308, 2.873, 24.706], [8.557, 9.269, 24.284], [6.804, 2.875, 24.708], [1.559, 2.546, 22.895], [1.559, 4.019, 24.284], [8.575, 10.112, 20.624], [3.308, 2.874, 24.708], [6.632, 6.453, 21.017], [5.311, 4.87, 20.666], [6.805, 1.436, 23.183], [1.139, 3.433, 19.716], [10.45, 3.488, 16.505], [8.56, 4.02, 24.283], [5.022, 10.144, 20.643], [6.783, 9.128, 20.841], [6.773, 2.302, 19.388], [10.308, 1.433, 23.182], [5.057, 5.27, 22.698], [1.544, 8.726, 18.9], [2.011, 9.469, 15.701], [10.245, 2.058, 18.583], [10.451, 1.881, 14.938], [6.874, 3.705, 20.702], [6.681, 1.107, 21.029], [6.367, 9.651, 17.272], [8.384, 2.258, 15.2], [3.608, 9.732, 17.201], [5.029, 8.621, 19.16], [8.73, 8.36, 16.069], [10.436, 0.926, 11.986], [1.563, 6.848, 13.121], [5.024, 0.852, 18.845], [1.317, 7.207, 15.366], [10.074, 6.304, 12.772], [5.073, 6.041, 19.009], [5.978, 4.044, 16.089], [4.055, 2.579, 14.685], [2.363, 1.098, 15.135], [3.25, 6.484, 20.957], [7.65, 10.014, 15.663], [9.617, 9.645, 12.398], [9.963, 6.689, 17.626], [1.407, 5.433, 16.735]]}, "structure_after_r2SCAN": {"cell_angstrom": [10.5, 10.5, 30.0], "elements": "O O O O O Si Si O Si Si Si Si O O O O O O Si O O O Si O Si Si O Si Si O O O O O O Si O O O O Si O O O O Si Si Si O O O Si Si Si O O O O O O O Si O O O Si O O Si Si O O Hf O O O Hf Hf O O O O Hf O O Hf O O Hf O Hf O O O Hf O O O O O Hf Hf O O O O O O O Hf O O O O O O O Hf Hf Hf Hf O O O O O Hf O O Hf Hf O O Hf Hf O O Hf Hf O Hf Hf O O Th Th Po O O O O O O O O Po O O O O O Th O O Po Po O Th", "tags": "000111011101001011000011101100111010001100010100101011000010011110001111122112112121112111222211122221122222211211121122211122222212112112111221111111111111111111111111", "positions_angstrom": [[0.65, 7.372, 8.742], [7.923, 1.244, 8.97], [8.606, 9.774, 5.957], [5.215, 10.205, 12.636], [7.747, -0.021, 11.822], [8.161, 6.594, 10.009], [7.054, 9.508, 6.4], [7.082, 6.787, 11.18], [8.501, 2.694, 9.268], [5.673, 6.279, 11.75], [3.577, 5.791, 7.332], [5.21, 8.844, 13.599], [9.646, 9.429, 8.265], [1.666, 3.479, 5.405], [9.095, 7.899, 10.225], [0.365, 2.667, 7.504], [0.489, 4.013, 12.001], [2.936, 4.337, 11.142], [6.63, 6.561, 7.135], [2.725, 1.775, 7.027], [2.504, 6.864, 6.733], [7.392, 6.573, 8.58], [1.946, 3.263, 11.832], [8.779, 5.219, 15.686], [7.006, 3.536, 11.902], [6.426, 0.661, 8.708], [5.73, 0.579, 10.182], [9.631, 4.882, 11.94], [10.016, 9.482, 6.697], [9.395, 3.806, 5.633], [9.953, 2.225, 9.877], [9.142, 5.338, 10.428], [6.663, 8.928, 14.365], [0.58, 0.2, 6.514], [6.266, 2.13, 12.399], [1.262, 1.297, 7.517], [8.175, 3.65, 7.946], [7.003, 2.709, 5.706], [7.421, 3.319, 10.36], [4.582, 6.254, 10.575], [0.353, 3.848, 6.357], [1.536, 0.612, 8.945], [5.041, 6.431, 7.424], [1.862, 1.958, 10.927], [3.737, 4.37, 6.587], [8.668, 6.432, 16.768], [5.783, 1.675, 6.016], [3.136, 2.977, 6.022], [8.414, 4.008, 12.617], [4.432, 2.27, 5.289], [3.866, 8.899, 14.464], [7.929, 3.869, 6.359], [3.054, 5.743, 10.353], [0.618, 1.047, 10.368], [6.676, 9.743, 7.973], [6.801, 7.912, 6.23], [5.627, 1.62, 7.65], [6.175, 0.134, 5.574], [2.023, 6.796, 11.03], [0.434, 5.36, 6.974], [0.163, 8.031, 6.28], [10.321, 8.576, 9.417], [1.104, 8.64, 13.282], [5.926, 4.724, 12.242], [5.214, 7.373, 12.857], [0.928, 6.899, 7.186], [2.892, 5.455, 8.764], [7.207, 5.324, 6.249], [6.275, 0.572, 11.726], [4.976, -0.4, 17.386], [0.397, 9.671, 10.468], [9.532, 10.193, 14.35], [4.573, 4.369, 17.434], [1.579, -0.548, 22.77], [10.323, 7.557, 24.78], [5.103, 2.887, 18.934], [6.733, 7.007, 19.469], [3.326, 0.869, 23.254], [10.513, 5.789, 21.07], [10.289, 0.589, 20.918], [6.828, -0.501, 24.725], [5.1, 0.776, 16.262], [10.324, 6.117, 23.257], [3.428, 6.119, 17.352], [2.535, 2.902, 13.274], [7.943, 3.542, 16.405], [5.075, 7.232, 22.967], [1.786, 0.515, 18.973], [1.606, 9.749, 20.611], [10.414, 8.592, 20.92], [5.076, 8.705, 24.355], [8.586, 4.704, 22.771], [3.325, -0.5, 24.726], [8.572, 7.23, 22.969], [3.147, 2.023, 19.484], [3.372, 0.641, 21.071], [1.582, 5.659, 19.04], [6.822, 7.558, 24.783], [5.075, 1.983, 22.963], [6.827, 4.748, 24.726], [5.076, 3.455, 24.354], [1.693, 4.58, 20.758], [8.337, 0.297, 19.05], [10.328, 4.748, 24.73], [3.326, 4.75, 24.728], [3.326, 7.56, 24.781], [8.586, -0.548, 22.771], [1.578, 4.702, 22.771], [10.328, -0.502, 24.728], [10.462, 7.069, 19.553], [8.131, 2.796, 18.235], [8.576, 1.981, 22.968], [3.267, 8.595, 20.828], [8.605, 7.892, 19.321], [3.39, 4.041, 15.634], [1.575, 7.23, 22.97], [7.386, 6.064, 17.685], [3.309, 7.066, 19.297], [3.324, 6.12, 23.256], [6.823, 6.119, 23.257], [1.576, 8.705, 24.356], [2.876, 3.384, 17.94], [3.441, 3.394, 20.898], [-0.0, 0.284, 16.651], [5.08, -0.544, 22.77], [10.327, 2.308, 24.778], [8.576, 8.704, 24.356], [6.824, 2.309, 24.779], [1.578, 1.98, 22.966], [1.578, 3.454, 24.355], [8.578, 9.571, 20.691], [3.328, 2.308, 24.78], [6.661, 5.89, 21.085], [5.329, 4.323, 20.752], [6.825, 0.871, 23.255], [1.148, 2.907, 19.828], [10.531, 3.082, 16.655], [8.579, 3.454, 24.355], [5.055, 9.596, 20.712], [6.802, 8.556, 20.913], [6.778, 1.766, 19.456], [10.327, 0.867, 23.254], [5.077, 4.705, 22.769], [1.562, 8.221, 18.992], [2.031, 9.158, 15.743], [10.244, 1.57, 18.702], [10.464, 1.584, 15.079], [6.867, 3.134, 20.798], [6.721, 0.536, 21.082], [6.297, 9.133, 17.227], [8.398, 1.972, 15.321], [3.584, 9.305, 17.275], [5.059, 8.085, 19.222], [8.696, 7.916, 16.068], [10.432, 0.88, 12.012], [1.5, 6.715, 13.121], [5.074, 0.314, 18.906], [1.458, 6.879, 15.348], [10.01, 6.248, 12.779], [5.128, 5.507, 19.08], [5.989, 3.61, 16.166], [4.041, 2.184, 14.723], [2.276, 0.857, 15.202], [3.284, 5.942, 21.026], [7.763, 9.679, 15.888], [9.578, 9.613, 12.387], [10.054, 6.304, 17.629], [1.483, 5.036, 16.785]]}, "run_times": ["melt and quench of 2 cells with the learned potential PET-MAD, 64 runs (168 atoms): 4,283 to 6,099 s each on 4 vCPUs (AMD EPYC).", "r²SCAN relaxation, 128 runs (168 atoms): 510 to 3,477 s each on 16 vCPUs (AMD EPYC, Intel Xeon).", "HSE06 single point, 4 runs (168 atoms): 760 to 1,526 s each on 16 vCPUs (AMD EPYC, Intel Xeon)."]}